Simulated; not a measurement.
{"formula": "Mg2ZnMnO4", "space_group": "I-42m", "property": "effective masses", "method": {"name": "r²SCAN+U without spin–orbit coupling or phonons, as the bare bands' conductivity masses, averaged over each edge's carriers at 300 K", "program": "The DFT code and BoltzTraP2 26.3.1"}, "notes": ["A carrier's mass is the harmonic mean over directions.", "The distance to the next band is the least at one k-point, among the states within 0.1 eV of the edge.", "The masses are averaged over magnetic domains.", "The moments are held in their order, which a real crystal may have lost at 300 K. Another order, even of nearly the same energy, can halve or double a heavy mass.", "These masses can depend strongly on the U, and with the same U two codes differed by a quarter in one of our tests. Real carriers in such a crystal may hop as small polarons, which are left out.", "The remaining notes are on the crystal's structure and ground state.", "In our tests on oxides of divalent Mn or Ni, the gap in r²SCAN with a U was mostly too narrow, by up to 1.8 eV.", "r²SCAN+U can choose the wrong magnetic order, or give one to a crystal that really has none."], "caution": "Some of these results are doubtful; see the notes after them.", "values": {"electron_mass_mₑ": 0.33, "electron_masses_by_direction_mₑ": {"in the ab plane": 0.33, "along c": 0.34}, "electron_density_of_states_mass_mₑ": 0.33, "effective_density_of_conduction_states_at_300_K_per_cm3": 4.7e+18, "distance_to_the_next_conduction_band_of_its_spin_eV": 2.7, "hole_mass_mₑ": 3.1, "hole_masses_by_direction_mₑ": {"in the ab plane": 2.1, "along c": 30}, "hole_density_of_states_mass_mₑ": 8.6, "effective_density_of_valence_states_at_300_K_per_cm3": 6.4e+20, "distance_to_the_next_valence_band_of_its_spin_eV": 0.0}, "structure": {"cell": {"a": 4.617, "c": 9.164}, "sites": [["Mg", "4d", 0, 0.5, 0.25], ["Zn", "2a", 0, 0, 0], ["Mn", "2b", 0, 0, 0.5], ["O", "8i", 0.2429, 0.2429, 0.1294]], "relaxed_in": "r²SCAN+U (U = 1.7 eV on Mn)", "starting_structure": "a calculated one from the Alexandria database"}, "ground_state": {"method": "r²SCAN+U", "program": "dft", "energy_above_hull_meV_per_atom": 82, "magnetic_order": "antiferromagnetic"}, "notes_on_the_results": {"notes": ["The magnetic cell is twice as large as the crystal's primitive cell. That folds the bands, so the next band can be the same one, brought from another wavevector."], "on_the_method": {"known_error": "We have no test on magnets or on bands as narrow as its holes', whose masses depend strongly on the functional and the U, and whose real carriers often hop as small polarons."}}, "run_times": {"this_property": ["r²SCAN+U single point with band energies, 6 runs (16 atoms, 216 k-points, spin-polarised): from 17 s (bands at 60 k-points) to 60 s (bands at 320 k-points) on 16 vCPUs (AMD EPYC), summing to 3.9 min.", "BoltzTraP2, band interpolation and Boltzmann transport (16 atoms, 8 bands, 617 irreducible k-points): 27 s on 4 vCPUs (AMD EPYC).", "Together these used 64 vCPU-minutes."]}}